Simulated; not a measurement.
{"formula": "FeNi4Rh", "space_group": "P6/mmm", "property": "electric field gradients and quadrupole couplings", "method": {"name": "r²SCAN", "program": "our DFT code", "known_error": "In our tests on 74 crystals, none a known magnet or with a U, 83 quadrupole couplings lay typically 10% from the measured ones, but small ones can be far off, and in four salts with nearly degenerate d orbitals Fe's Mössbauer splittings were mostly 1.6 to 3 times too large."}, "notes": ["The gradients are for atoms at rest. Vzz is the tensor's principal value of largest size. A coupling is the size of eQVzz/h, for the isotope's tabulated quadrupole moment Q (Stone, IAEA, INDC(NDS)-0833, 2021).", "The gradient at Ni is less sure than the known error says. In our repeats of gradients over 0.3 × 10²¹ V/m² that passed our other checks, our DFT code's and VASP's sizes differed by over a quarter at 17 of 48 sites of Ni and 12 of 44 of Ir, against 4% of all others.", "The gradients are those of the magnetic state, whose order, uneven filling of the orbitals or slight distortion can give a site a gradient or an asymmetry that the structure's symmetry forbids. Where it makes a site's atoms differ, the largest is given. An NQR line leaves out the hyperfine field of that order, which would split it.", "The remaining notes are on the crystal's structure and ground state.", "r²SCAN puts the magnetic metals Cr, Fe and Co too low in energy beside many of their compounds, so one that has been made can seem unstable, most of all where that element is among its competing phases.", "r²SCAN can give a metal moments that are too large, or that the real one lacks, and can choose the wrong order."], "caution": "Some of these results are doubtful; see the notes after them.", "structure": {"cell": {"a": 4.013, "c": 4.96}, "sites": [["Fe", "1a", 0, 0, 0], ["Ni", "4h", "1/3", "2/3", 0.2478], ["Rh", "1b", 0, 0, 0.5]], "relaxed_in": "r²SCAN", "starting_structure": "a calculated one from the Alexandria database"}, "values": {"sites": {"Fe": {"Vzz_1e21_V_per_m2": -3.78, "asymmetry": 0.0}, "Ni": {"Vzz_1e21_V_per_m2": -2.07, "asymmetry": 0.0, "Vzz_axis": "along c (towards a neighbouring Ni)", "isotope": "61Ni", "quadrupole_coupling_size_MHz": 8.11, "highest_NQR_line_MHz": 4.05}, "Rh": {"Vzz_1e21_V_per_m2": -0.34, "asymmetry": 0.0}}}, "ground_state": {"method": "r²SCAN", "program": "our DFT code", "energy_above_hull_meV_per_atom": 75, "magnetic_order": "ferromagnetic"}, "notes_on_the_results": {"notes": ["By Löwdin's projections, Ni's d orbitals hold 8.78 electrons, and dxy + dx²−y² − (dxz + dyz)/2 − dz² is −0.13, with z along the axis of Vzz. These counts move charge from anions to cations, so they compare only between sites with like neighbours, and to about 0.03 electron. A positive imbalance makes Vzz more positive, but uneven p orbitals, which aren't counted, often outweigh it.", "At Fe and Rh, a coarser mesh of k-points may change the gradient by up to a quarter, or by 0.04 × 10²¹ V/m² where it is small."]}, "run_times": {"this_property": ["Our DFT code, r²SCAN single point with electric field gradients (6 atoms, 6,800 k-points, spin-polarised): 79 s on 16 vCPUs (Intel Xeon).", "Our DFT code, r²SCAN single point with electric field gradients (6 atoms, 3,328 k-points, spin-polarised): 3.3 min on 4 vCPUs (Intel Xeon).", "Our DFT code, r²SCAN single point (6 atoms, 1,440 k-points, spin-polarised): 2.1 min on 4 vCPUs (Intel Xeon).", "Together these used 43 vCPU-minutes."]}}